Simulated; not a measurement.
{"what": "the O 1s, Hf 4f, Ta 4f and N 1s XPS lines at a defect", "defect": "interstitial O", "place": "1.9 Å from the electrode's outer plane at interface 2", "stack": "amorphous HfO₂ between TaN(001) electrodes with 4.8 more O per nm²", "series": ["XPS lines: Interstitial O, in a stack of amorphous HfO₂ between TaN(001) electrodes with 4.8 more O per nm², by its depth", "XPS lines: Interstitial O at the interface, for amorphous HfO₂ between electrodes, by the electrode"], "model": "The clean cell has 313 atoms and an area of 126 Å², with sides of 11.2 and 11.2 Å. It repeats the electrode and the oxide with no vacuum, so it's a shorted capacitor with two interfaces, whose outer planes of metal are 19.8 Å apart. The electrode is 5 atomic planes of stoichiometric rock-salt TaN(001). It has r²SCAN's lattice. The oxide has 6 O atoms beyond its formula for each interface. So thin a glass lies partly in layers along the electrodes. The learned potential PET-MAD melted the oxide and cooled it over 19 ps to its bulk's density, with springs that kept the electrode whole and the layers from mixing. r²SCAN took the lowest of 3 such stacks, tried 14 local disturbances on it (none of the last round lowered it by over 0.06 eV), and relaxed its atoms and period. It is one model, and a real interface has many structures. A barrier comes from a straight line through the oxide's inner potentials, extended towards the metal, though in a glass they can bend. ", "method": "XPS binding energies by ΔSCF in VASP 6.6.1, with plane waves to 420 eV and PAW potentials, in the meta-GGA r²SCAN, the meta-GGA LAK and the GGA PBEsol, each self-consistent. A binding energy is the total energy with one core electron taken from one atom, less the ground state's, with the atoms held. The valence electrons relax about the hole. The hole is spherical and has no spin, and the other core electrons are frozen, so there are no multiplets, spin–orbit splittings, satellites or widths. The structures were relaxed beforehand in our DFT code's r²SCAN. The runs have the one k-point (¼, ¼, 0), 0.2 eV of Gaussian smearing and no spin. The electron goes to the Fermi level, so the cell stays neutral. The hole's periodic images are removed by this study's own model of a Gaussian charge between grounded plates, with the oxide's calculated optical permittivity. The metal's electrons screen the hole, partly on its own atom, whose gain is counted in the bands within about 1 eV of the Fermi level. Holes are made only in the metal and within about 5.5 Å of it, since in so small a cell a further one and its images can pull the oxide's conduction band down to the Fermi level. The defect has the lowest form that a search found near its site, from starts that were built by rule or proposed by learned potentials. It's named as it was built, and its bonds show what it became. Only a few of the added and near atoms have a hole. Most near ones were picked for a bond to an added atom or for the largest change of their potential in our DFT code, so they aren't typical. The Fermi level sets its charge. Its own images are removed by that model too, with the static permittivity and a charge that is fitted to the far atoms' levels. The PAW files are Hf_sv_GW, N, O and Ta_sv_GW. Where mixing didn't settle, a run went on by direct minimisation, and any error from FEXCP is that first try's.", "known_errors": "Against measurements, this study's HSE06 values (r²SCAN's at metals) were off on average by 0.32 eV (28.4%) in 55 shifts of atoms at interfaces or defects (with the right sign in 50 of the 51 of 0.3 eV or more), 0.33 eV (12.1%) in 16 shifts between layers (with the right sign in 16 of the 16 of 0.3 eV or more) and 0.42 eV (42% of a typical shift of 1 eV) in 38 lines counted from another element's or from a metal's Fermi level. Our marks are 25% with nine right signs in ten for each of the first two groups, and 0.5 eV for the third. By those, the first misses. Without GeO₂'s values, whose miss led us to change Ge's PAW file, the first group was 0.29 eV (26.6%) off, and the first misses. 49 more measured values have no calculated one. A measured peak's assignment to a bonding is itself often inferred, and some were measured on another shell, as Ga's and Ge's 3d. Of the shifts in the first two groups, O's 12 were 0.50 eV (32.1%) off. As a test of the frozen core, HSE06's shifts between gas molecules were set against all-electron ΔSCF in PySCF: O 1s was, on average over 15 shifts, 0.02 eV (1%) off; Hf 4f was, on average over 3 shifts, 0.29 eV (21%) too large; Ta 4f was, in one shift, 0.02 eV (1%) too small; N 1s was, on average over 5 shifts, 0.07 eV (2%) off. The oxide's binding energies include this model's interface dipole, and are probably too high: against 18 measurements, such stacks' barriers for electrons in our DFT code's HSE06 were 0.8 eV off on average (25%) with oxidised interfaces and 1.3 eV (42%) with stoichiometric ones, mostly too low. In r²SCAN, in two stacks on Ru, a 4 × 4 mesh of k-points lowered the metal's line by 0.12 to 0.13 eV, which can be most of a metal atom's shift, and six of the oxide's by up to 0.06 eV (6% of a shift of 1 eV). In four stacks, twice the area moved eight of the oxide's lines by −0.07 to +0.12 eV. It raised most those whose hole draws part of an electron into the oxide, as happens where the barrier is low. ", "notes": ["With the defect, 4 bonds beyond the defect's own atoms have formed or broken, so the changes include a rearrangement of the stack.", "No value is given where the hole and its periodic images pull an empty level of the oxide down to the Fermi level, and so draw electrons from the metal, which sudden photoemission need not do. That is so in r²SCAN, LAK and PBEsol for Hf223 in the clean stack, Hf252 in the clean stack and Hf275 in the clean stack.", "A hole within 3.5 Å of the metal can take much of an electron from it. Its value is then that of this well-screened state, which lies up to about 1 eV under the poorly screened one, may hold only part of the line's intensity, and doesn't count in a mean line. That is so in r²SCAN, LAK and PBEsol for Hf206 in the clean stack and Hf206 with the defect."], "conventions": "A shift is positive where the binding energy is higher, and counts from a layer's mean line in the clean stack: O 1s and Hf 4f from that of the amorphous HfO₂ and Ta 4f and N 1s from that of the electrode. A mean line is that of the layer's regular inner atoms, with their mean initial state and the mean screening of up to three of them. In the oxide they are those 3 to 5.5 Å from the metal, which screens them more than it would a thick film, and so unevenly that this zero is uncertain by a few tenths of an eV. A shift's initial-state part is that of the core's Kohn–Sham level in the ground state, and its final-state part is the rest, which comes from how the hole is screened. Each binding energy is calculated as a difference from the same line in a gas, and put on an absolute scale by the measured O 1s at 539.9 eV in H₂O (as given in Huang, J. Chem. Theory Comput., 20, 7990, 2024) and N 1s at 405.56 eV in NH₃ (as given in Huang, J. Chem. Theory Comput., 20, 7990, 2024). A shift uses no measured value. Bader charges are our DFT code's, in r²SCAN, without the hole. Atoms keep their numbers in the clean stack. A depth counts from the plane that divides two layers, which an interface's own atoms can lie on either side of. Added atoms follow the last. A change is an atom's binding energy with the defect, less its own in the clean stack. Places in Å count from the defect's centre, with z across the layers.", "mean_lines_of_the_clean_stack": [{"line": "Ta 4f", "layer": "electrode", "inner_atoms": 13, "of_which_a_hole_counts_in_the_mean": 1, "shift_eV": "the zero", "Ta 4f binding energy from the Fermi level, less that of gaseous TaF₅ from the vacuum, eV": {"r²SCAN": -11.86, "LAK": -11.78, "PBEsol": -11.39}, "standard_deviation_of_their_initial_state_shifts_in_PBEsol_eV": 0.17}, {"line": "N 1s", "layer": "electrode", "inner_atoms": 13, "of_which_a_hole_counts_in_the_mean": 1, "shift_eV": "the zero", "N 1s binding energy from the Fermi level, eV": {"r²SCAN": 398.02, "LAK": 397.97, "PBEsol": 398.3}, "standard_deviation_of_their_initial_state_shifts_in_PBEsol_eV": 0.13}, {"line": "Hf 4f", "layer": "amorphous HfO₂", "inner_atoms": 18, "of_which_a_hole_counts_in_the_mean": 0, "shift_eV": "the zero", "standard_deviation_of_their_initial_state_shifts_in_PBEsol_eV": 0.24}, {"line": "O 1s", "layer": "amorphous HfO₂", "inner_atoms": 33, "of_which_a_hole_counts_in_the_mean": 3, "shift_eV": "the zero", "O 1s binding energy from the Fermi level, eV": {"r²SCAN": 531.04, "LAK": 531.08, "PBEsol": 531.12}, "standard_deviation_of_their_initial_state_shifts_in_PBEsol_eV": 0.27, "part of the line that is screening by the other layers, in the continuum model, eV": -0.31}], "the_same_atoms_in_the_clean_stack": [{"atom": "Hf206", "place": "3.0 Å into the amorphous HfO₂ from the electrode's outer plane at interface 2", "bonds_angstrom": {"O258": 1.966, "O311": 2.054, "O309": 2.056, "O205": 2.068, "O250": 2.18}, "bader_charge": 2.65, "Hf 4f binding energy from the Fermi level, less that of gaseous HfF₄ from the vacuum, eV": {"r²SCAN": -8.1, "LAK": -7.94, "PBEsol": -8.11}, "its_gain_of_electrons_with_the_hole_in_r²SCAN": 0.55}, {"atom": "Ta26", "place": "in the electrode's outer plane at interface 2", "bonds_angstrom": {"O177": 1.878, "N23": 2.133, "N11": 2.145, "N7": 2.159, "N51": 2.322, "N1": 2.478}, "bader_charge": 2.26, "Ta 4f shift, eV": {"r²SCAN": 0.43, "LAK": 0.47, "PBEsol": 0.31}, "parts_of_PBEsol's_shift_eV": {"initial_state": 0.12, "final_state": 0.19}, "Ta 4f binding energy from the Fermi level, less that of gaseous TaF₅ from the vacuum, eV": {"r²SCAN": -11.43, "LAK": -11.31, "PBEsol": -11.08}}, {"atom": "N23", "place": "in the electrode's outer plane at interface 2", "bonds_angstrom": {"Ta24": 2.114, "Ta26": 2.133, "Ta25": 2.168, "Ta15": 2.207, "Ta52": 2.326}, "bader_charge": -1.79, "N 1s shift, eV": {"r²SCAN": -0.08, "LAK": -0.05, "PBEsol": -0.12}, "parts_of_PBEsol's_shift_eV": {"initial_state": -0.08, "final_state": -0.04}, "N 1s binding energy from the Fermi level, eV": {"r²SCAN": 397.95, "LAK": 397.92, "PBEsol": 398.18}}], "with_the_defect": [{"place": "1.9 Å into the amorphous HfO₂ from the electrode's outer plane at interface 2", "new_bonds_angstrom": {"Ta5–O177": 1.86, "Ta26–O314": 2.02, "Hf206–O314": 2.12, "Hf208–O314": 2.12}, "broken_bonds_angstrom": {"N1–Ta26": 3.15, "Ta6–N28": 3.09, "O177–Hf208": 3.06}, "atoms_with_a_hole": [{"atom": "O314", "which": "added", "place": "1.9 Å into the amorphous HfO₂ from the electrode's outer plane at interface 2", "bonds_angstrom": {"Ta26": 2.016, "Hf208": 2.117, "Hf206": 2.118}, "bond_angles_degrees": [101, 114, 141], "bader_charge": -1.27, "O 1s shift, eV": {"r²SCAN": -0.99, "LAK": -1.04, "PBEsol": -0.89}, "parts_of_PBEsol's_shift_eV": {"initial_state": -0.56, "final_state": -0.33}, "O 1s binding energy from the Fermi level, eV": {"r²SCAN": 530.04, "LAK": 530.04, "PBEsol": 530.23}, "its_gain_of_electrons_with_the_hole_in_r²SCAN": -0.01}, {"atom": "Hf206", "which": "bonded to the added O", "place": "3.0 Å into the amorphous HfO₂ from the electrode's outer plane at interface 2", "bonds_angstrom": {"O258": 1.984, "O205": 2.084, "O311": 2.108, "O314": 2.118, "O309": 2.165, "O250": 2.282}, "bader_charge": 2.68, "Hf 4f binding energy from the Fermi level, less that of gaseous HfF₄ from the vacuum, eV": {"r²SCAN": -8.19, "LAK": -8.02, "PBEsol": -8.2}, "its_gain_of_electrons_with_the_hole_in_r²SCAN": 0.48, "change_eV": {"r²SCAN": -0.09, "LAK": -0.08, "PBEsol": -0.09}, "parts_of_PBEsol's_change_eV": {"initial_state": -0.13, "final_state": 0.04}}, {"atom": "Ta26", "which": "bonded to the added O", "place": "in the electrode's outer plane at interface 2", "bonds_angstrom": {"O177": 2.009, "O314": 2.016, "N23": 2.107, "N7": 2.107, "N11": 2.212, "N51": 2.38}, "bader_charge": 2.26, "Ta 4f shift, eV": {"r²SCAN": 0.33, "LAK": 0.38, "PBEsol": 0.2}, "parts_of_PBEsol's_shift_eV": {"initial_state": -0.01, "final_state": 0.21}, "Ta 4f binding energy from the Fermi level, less that of gaseous TaF₅ from the vacuum, eV": {"r²SCAN": -11.53, "LAK": -11.4, "PBEsol": -11.19}, "change_eV": {"r²SCAN": -0.1, "LAK": -0.08, "PBEsol": -0.11}, "parts_of_PBEsol's_change_eV": {"initial_state": -0.12, "final_state": 0.01}}, {"atom": "N23", "which": "2.5 Å from the defect's centre", "place": "in the electrode's outer plane at interface 2", "bonds_angstrom": {"Ta26": 2.107, "Ta24": 2.117, "Ta52": 2.131, "Ta25": 2.248, "Ta15": 2.278}, "bader_charge": -1.78, "N 1s shift, eV": {"r²SCAN": -0.42, "LAK": -0.4, "PBEsol": -0.47}, "parts_of_PBEsol's_shift_eV": {"initial_state": -0.53, "final_state": 0.06}, "N 1s binding energy from the Fermi level, eV": {"r²SCAN": 397.6, "LAK": 397.57, "PBEsol": 397.83}, "change_eV": {"r²SCAN": -0.35, "LAK": -0.35, "PBEsol": -0.34}, "parts_of_PBEsol's_change_eV": {"initial_state": -0.45, "final_state": 0.11}}], "near_atoms_angstrom": {"O314": [0.0, 0.0, 0.0], "Ta26": [-0.81, -0.35, 1.81], "Hf208": [-1.22, 1.6, -0.67], "Hf206": [1.81, -0.23, -1.07], "O205": [0.24, 0.61, -2.15], "O177": [-2.04, -1.13, 0.44], "N23": [1.2, 0.19, 2.14], "O289": [0.5, 2.63, -0.02], "O311": [1.76, -2.04, 0.01], "N7": [-1.55, 1.61, 1.57], "O160": [-2.3, 0.32, -2.03], "Ta25": [0.56, 2.34, 1.99], "O258": [3.03, 1.01, -0.12], "Ta15": [1.62, -2.05, 2.05], "N11": [-0.54, -2.52, 2.16], "Hf287": [-1.03, -0.68, -3.29], "O210": [-0.63, 2.97, -2.28]}, "PBEsol's initial-state changes of the near atoms' lines, with no hole, eV": {"Ta26 4f": -0.12, "Hf208 4f": 0.02, "Hf206 4f": -0.13, "O205 1s": -0.25, "O177 1s": 0.17, "N23 1s": -0.45, "O289 1s": -0.07, "O311 1s": -0.1, "N7 1s": -0.06, "O160 1s": -0.02, "Ta25 4f": 0.02, "O258 1s": -0.04, "Ta15 4f": 0.15, "N11 1s": -0.17, "Hf287 4f": -0.1, "O210 1s": -0.03}}], "agreement_of_the_functionals_on_the_changes": {"margin": 0.1, "all methods": {"on_each_atom's_sign": {"agree": 1, "disagree": 0, "too_close_to_tell": 2}, "on_each_pair's_order": {"agree": 2, "disagree": 0, "too_close_to_tell": 1}}, "LAK against r²SCAN": {"on_each_atom's_sign": {"agree": 1, "disagree": 0, "too_close_to_tell": 2}, "on_each_pair's_order": {"agree": 2, "disagree": 0, "too_close_to_tell": 1}, "mean_difference": 0.01, "mean_absolute_difference_as_percent_of_the_mean_size": 5.6, "mean_absolute_difference_in_changes_between_atoms_as_percent_of_their_mean_size": 7.7}, "PBEsol against r²SCAN": {"on_each_atom's_sign": {"agree": 1, "disagree": 0, "too_close_to_tell": 2}, "on_each_pair's_order": {"agree": 2, "disagree": 0, "too_close_to_tell": 1}, "mean_difference": 0.0, "mean_absolute_difference_as_percent_of_the_mean_size": 3.7, "mean_absolute_difference_in_changes_between_atoms_as_percent_of_their_mean_size": 7.7}}, "median minutes for one hole on 32 CPUs, with each functional starting from the last one's orbitals": {"PBEsol": 12.3, "r²SCAN": 13.7, "LAK": 13.3}, "run_times": ["single points of the ground state in VASP, in PBEsol, then r²SCAN, then LAK, 2 runs (313 to 314 atoms): 1,510 to 2,441 s each on 32 vCPUs (AMD EPYC, Intel Xeon).", "single points with a core hole in VASP, in PBEsol, then r²SCAN, then LAK, 15 runs (313 to 314 atoms): 1,181 to 6,080 s each on 32 vCPUs (AMD EPYC, Intel Xeon)."]}